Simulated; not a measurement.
{"formula": "Tl3CrSe3", "space_group": "P2_1/m", "property": "Bader charges", "method": {"name": "r²SCAN+rVV10, with Bader's analysis of the density", "program": "our DFT code", "known_error": "In our tests on over 100 crystals, our DFT code's and VASP's mean charges of an element differed by 0.01 e in the median, and by about 0.3 e at most, in perchlorates, where our DFT code's match a calculation with all the electrons."}, "notes": ["Sites are numbered by element in the order of the structure's list, and are given only where an element's atoms differ by 0.05 e or more.", "A Bader charge is not an oxidation state: in a salt it's usually smaller, and in an alloy it also counts how the atoms share the space.", "Our own script averages the atoms' charges, and gives any maximum of the density on a bond between two like atoms of a non-metal or metalloid to those atoms.", "The values leave out spin–orbit coupling.", "The remaining notes are on the crystal's structure and ground state.", "The ground state's band edges weren't searched for again with spin–orbit coupling, so its gap with that may be too wide. The ground state's two gaps alone don't show whether spin–orbit coupling has inverted the bands.", "r²SCAN+rVV10 can choose the wrong magnetic order, or give one to a crystal that really has none."], "caution": "The crystal's structure or ground state is in some doubt; see the notes after the results.", "values": {"mean_charges_e": {"Tl": 0.46, "Cr": 1.27, "Se": -0.89}, "charges_of_unlike_sites_e": {"Tl1": 0.51, "Tl2": 0.42, "Tl3": 0.46}, "mean_basin_volumes_Å3": {"Tl": 30.7, "Cr": 11.2, "Se": 27.5}}, "structure": {"cell": {"a": 8.392, "b": 3.893, "c": 11.372, "beta": 88.59}, "sites": [["Tl", "2e", 0.1104, 0.25, 0.153], ["Tl", "2e", 0.141, 0.25, 0.6286], ["Tl", "2e", 0.666, 0.25, 0.6167], ["Cr", "2e", 0.6114, 0.25, 0.1137], ["Se", "2e", 0.1818, 0.25, 0.8936], ["Se", "2e", 0.5885, 0.25, 0.8932], ["Se", "2e", 0.5956, 0.25, 0.3415]], "relaxed_in": "r²SCAN+rVV10", "starting_structure": "a calculated one from the Alexandria database"}, "ground_state": {"method": "r²SCAN+rVV10", "program": "our DFT code", "energy_above_hull_meV_per_atom": 18, "magnetic_order": "antiferromagnetic"}, "notes_on_the_results": {"notes": ["The remaining notes are on the crystal's structure and ground state.", "Calculated moments can open a gap as narrow as this crystal's in one that is really a metal, as r²SCAN's do in TaSe₂, though a real gap may also be wider."]}, "run_times": {"this_property": ["Our DFT code, r²SCAN+rVV10 single point with Bader charges (28 atoms, 60 k-points, spin-polarised): 77 s on 16 vCPUs (AMD EPYC)."]}}